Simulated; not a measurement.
{"formula": "SrV2O6", "space_group": "C222", "property": "band gap under pressure", "method": {"name": "r²SCAN, from cells of slightly less and more volume with the shape and atoms relaxed, at 0 K", "program": "dft", "known_error": "In our tests of r²SCAN on nine mostly stiff crystals without moments, the gap's dE/d ln V was on average 1.0 eV from the measured one and its dE/dP 7 meV per GPa, though a soft crystal's error per GPa can be many times that."}, "notes": ["The remaining notes are on the crystal's structure and ground state.", "In our tests on thirteen oxides of pentavalent V, the gap in r²SCAN was from 13% narrower than the measured one to 30% wider, and more often wider."], "caution": "Some of these results are doubtful; see the notes after them.", "values": {"gap_slope_with_pressure_meV_per_GPa": -21.1, "gap_slope_with_log_volume_eV": 1.26, "least_direct_gap_slope_with_log_volume_eV": 1.16, "hydrostatic_bulk_modulus_GPa": 59.5}, "structure": {"cell": {"a": 8.253, "b": 12.369, "c": 7.64}, "sites": [["Sr", "2a", 0, 0, 0], ["Sr", "4h", 0, 0.1708, 0.5], ["V", "4k", 0.25, 0.25, 0.9222], ["V", "8l", 0.184, 0.4298, 0.2598], ["O", "4j", 0, 0.5, 0.239], ["O", "8l", 0.0865, 0.2373, 0.8015], ["O", "8l", 0.1604, 0.0105, 0.7002], ["O", "8l", 0.1786, 0.3425, 0.4202], ["O", "8l", 0.2435, 0.3702, 0.0547]], "relaxed_in": "r²SCAN", "starting_structure": "a guess, made by putting other elements into another crystal's structure, and relaxing or resizing it with learned potentials"}, "ground_state": {"method": "r²SCAN", "program": "dft", "energy_above_hull_meV_per_atom": 1, "band_gap_eV": 3.19, "magnetic_order": "none"}, "notes_on_the_results": {"notes": ["With 2% less and more volume (steps of 0.02 in ln V), and the shape and atoms relaxed, the pressure changes by +1.26 and −1.12 GPa, which is a bulk modulus of 59.5 GPa. Each 1% of volume changes a by 0.20%, b by 0.47% and c by 0.33%.", "The r²SCAN gap changes by −26 meV when squeezed and by +25 meV when stretched, so dE/d ln V is 1.26 eV and dE/dP is −21.1 meV per GPa.", "The least direct gap changes by −23 meV when squeezed and by +23 meV when stretched, so its dE/d ln V is 1.16 eV and its dE/dP is −19.4 meV per GPa.", "Its elastic constants didn't settle whether the structure is mechanically stable, and these results are for it with its symmetry kept."]}, "run_times": {"this_property": ["r²SCAN relaxation in a fixed cell, 6 runs (27 atoms, 5×5×5 k-mesh): from 35 s (4 steps) to 81 s (7 steps) on 16 vCPUs (AMD EPYC), summing to 4.9 min.", "r²SCAN single point with band energies, 3 runs (27 atoms, 3×3×3 k-mesh, bands at 27 k-points): 12 to 15 s each on 16 vCPUs (AMD EPYC), summing to 41 s.", "Together these used 90 vCPU-minutes."]}}